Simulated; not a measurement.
{"material": "amorphous SiO₂/largely crystalline HfO₂ with an oxide layer of 50% Ga and 50% Yb", "family": "dipole layers between amorphous silica and largely crystalline hafnia", "design": {"dopant": "Ga", "codopant": "Yb", "share": 50}, "added_cations_1e14_per_cm2": {"Ga": 3.63, "Yb": 3.63}, "method": "Learned potentials made this structure. NEP89 quenched the two films, and PET-MAD relaxed them, and then, with every mass set to 25 u, melted the middle of the stack at 5000 K, held it at 3200 K for 4.5 ps, cooled it to 1400 K in 9 ps and then to 100 K, and relaxed it. r²SCAN in VASP at 420 eV (PAW, Γ point, dipole correction) then relaxed it for up to 12 steps, towards 0.12 eV/Å. Atoms tagged 0 stayed where the potentials put them, and those tagged 2 moved as one body. A threshold shift is the vacuum step of a blank, which is the same stack with a layer of HfO₂, less this stack's. The learned potential is poor for open 4f shells, so it melted Lu in place of Yb, and only the DFT relaxation tells the two apart. There Yb is trivalent, with its 4f electrons held in the core, so their levels are left out of the gap. Our DFT code has no PAW file of Eu, Gd or Yb with 4f in the core, so VASP calculated these cells. The undoped ones are our DFT code's.", "check_against_measurements": "This method missed its check: for six elements, differences between mean shifts were 0.32 V off, where 0.25 was allowed and predicting no change gives 0.44. That supports a large change's direction, and not its size. The other quantities are unchecked. No measured shift was compared for Ga. No measured shift was compared for Yb.", "limits": "There is no silicon channel, gate metal or fixed charge, and the layer was put at the interface by hand. The potentials have no explicit long-range electrostatics. PET-MAD's energies favour large dipoles more than r²SCAN's do, so it probably exaggerates differences between layers. The slab's free faces can set its gap. The melt's height is fixed by an assumed volume for each oxide, which the added thickness mostly repeats.", "note": "This is one small glass. Its step scatters from glass to glass by 0.6 to 1.2 V, depending on the layer, so only the mean of many is a prediction. A state's shares are of its weight inside VASP's PAW spheres, and another division would give other shares.", "zero_of_the_shifts": "The blank only adds HfO₂ to HfO₂, which should shift nothing, yet its vacuum step lies 0.26 ± 0.05 V from that of the stack with no layer, for an unknown cause. So the zero of these shifts is unsure by about that much, and those from the blank were mostly more negative than the measured ones.", "threshold_shift_of_all_cells_V": {"mean": 0.029, "standard_error": 0.077, "cells": 128, "mean_from_the_stack_with_no_layer": 0.294}, "r2SCAN": {"vacuum_step_hafnia_less_silica_eV": -2.674, "slab_gap_eV": 3.48, "highest_filled_state_shares": {"Si": 0.0, "O": 0.96, "Hf": 0.0, "Ga": 0.0, "Yb": 0.03}, "lowest_empty_state_shares": {"Si": 0.0, "O": 0.15, "Hf": 0.85, "Ga": 0.0, "Yb": 0.0}, "threshold_shift_V": 0.891, "largest_force_left_eV_per_angstrom": 0.146, "dopants": {"Ga": {"effective_coordination_number": 4.56, "oxygen_bond_angstrom": 1.895, "share_of_its_oxygens_on_Si": 0.33, "share_of_its_oxygens_on_Hf": 0.72}, "Yb": {"effective_coordination_number": 4.86, "oxygen_bond_angstrom": 2.17, "share_of_its_oxygens_on_Si": 0.52, "share_of_its_oxygens_on_Hf": 0.62}}, "Si_O_Si_bridges": 40, "oxygens_on_one_Si": 16, "O_O_bonds": 0}, "structure_from_the_learned_potentials": {"cell_angstrom": [10.5, 10.5, 29.0], "elements": "Si Si Si O O Si O Si O O O O O Si O Si O Si O O O Si O O Si O O O O O Si Si Si O Si Si O Si O O O O Si O Si O O O O O Si Si O O O Si Si O O O Si O O Si O O O O O O O O O O Hf O Hf Hf Hf O O Hf O O O O O O Hf Hf O Hf Hf O O Hf Hf O O Hf Hf Hf O O O Hf O Hf O Hf Hf O O O O O Hf O O Hf O O O O O O O O O O Hf O O O O O Hf O O Hf O O O Hf O O O O O O O Ga Ga Ga Ga O Yb Yb O O Yb O Yb O", "tags": "01111111100001010101110111110010001100111110011111000000000100001001011121112222112112211221212212122121211122121112112211112121121122212122222111111111111111111111", "positions_angstrom": [[6.223, 4.49, 6.634], [5.552, 4.658, 9.448], [9.422, 3.725, 11.81], [0.345, 0.132, 13.681], [8.462, 0.038, 12.86], [2.58, 5.045, 10.002], [3.978, 5.109, 9.107], [9.825, 9.653, 12.753], [2.24, 4.378, 14.641], [4.187, 0.811, 5.984], [7.568, 8.087, 6.085], [6.368, 3.982, 8.162], [7.666, 4.291, 5.886], [1.183, 5.531, 15.078], [9.73, 7.758, 7.566], [4.652, 0.886, 12.169], [4.166, 2.169, 8.178], [7.667, 1.205, 12.074], [9.373, 4.705, 7.821], [5.424, 3.518, 10.611], [1.67, 0.759, 10.687], [3.28, 7.614, 11.519], [4.89, 8.663, 6.439], [1.087, 5.642, 16.716], [6.91, 7.888, 15.465], [6.267, 5.983, 10.134], [5.396, 7.216, 15.434], [6.68, 8.958, 10.624], [3.679, 10.112, 8.277], [10.27, 10.38, 7.294], [7.211, 10.148, 9.564], [9.988, 9.17, 8.308], [6.169, 7.696, 6.894], [6.127, 0.39, 8.459], [5.962, 7.596, 10.019], [4.274, 3.69, 11.759], [9.416, 6.224, 5.537], [9.2, 7.764, 6.032], [9.604, 3.522, 10.167], [2.82, 3.773, 11.001], [3.901, 7.558, 13.021], [1.196, 4.885, 9.207], [1.238, 9.73, 10.457], [8.571, 9.499, 8.985], [10.389, 3.931, 8.833], [4.434, 7.82, 10.406], [7.608, 0.906, 10.498], [3.906, 2.308, 12.573], [2.494, 6.275, 11.046], [6.163, 1.083, 12.725], [9.216, 4.729, 6.19], [3.746, 9.859, 6.657], [6.428, 7.874, 8.518], [5.076, 3.48, 6.029], [2.205, 9.547, 6.117], [0.645, 10.102, 5.961], [0.906, 2.618, 6.291], [0.977, 9.071, 8.928], [0.717, 1.18, 5.489], [4.714, 4.804, 12.769], [3.995, 2.358, 6.558], [5.842, 6.102, 6.596], [2.51, 2.918, 6.166], [4.596, 0.791, 8.94], [4.569, 0.751, 10.555], [0.59, 2.769, 7.911], [10.373, 3.712, 5.615], [2.23, 8.801, 11.321], [10.183, 8.895, 5.266], [6.467, 9.454, 14.998], [3.754, 10.413, 13.035], [10.255, 5.505, 14.476], [9.818, 4.532, 21.912], [2.344, 8.763, 18.701], [6.571, 0.862, 16.158], [0.988, 3.25, 19.767], [1.069, 0.397, 22.205], [6.318, 8.306, 23.302], [2.814, 3.059, 23.304], [6.318, 9.78, 21.913], [4.634, 3.095, 19.267], [9.797, 2.017, 19.515], [6.317, 1.807, 21.719], [1.041, 0.671, 20.142], [1.601, 1.789, 15.465], [4.566, 1.763, 23.677], [1.068, 1.768, 23.677], [4.56, 0.635, 19.924], [6.383, 1.733, 19.42], [9.817, 3.061, 23.304], [2.819, 9.782, 21.919], [9.681, 6.993, 19.654], [6.314, 3.058, 23.304], [10.238, 8.605, 18.593], [1.068, 7.016, 23.678], [9.821, 8.31, 23.306], [1.885, 7.684, 16.776], [2.818, 1.81, 21.719], [4.566, 5.829, 20.085], [4.567, 0.396, 22.204], [4.565, 5.644, 22.198], [8.441, 9.627, 18.125], [6.321, 7.056, 21.715], [6.39, 10.492, 17.999], [8.063, 1.763, 23.676], [4.201, 9.976, 17.998], [7.974, 3.027, 19.745], [2.756, 2.142, 19.556], [8.068, 7.013, 23.671], [1.067, 5.649, 22.202], [6.342, 7.013, 19.563], [1.064, 4.21, 23.731], [6.732, 2.479, 17.439], [2.466, 3.547, 17.811], [4.629, 0.521, 16.198], [4.566, 4.204, 23.725], [0.093, 0.51, 15.703], [1.161, 6.298, 20.005], [9.824, 1.812, 21.721], [2.818, 8.308, 23.304], [3.204, 6.304, 17.888], [8.546, 0.339, 16.111], [10.124, 0.573, 17.979], [8.155, 0.52, 19.851], [8.066, 4.205, 23.727], [7.98, 5.802, 20.11], [9.82, 9.782, 21.918], [2.143, 6.899, 14.925], [7.715, 6.878, 14.534], [6.317, 4.53, 21.912], [3.042, 7.164, 19.696], [2.598, 0.749, 18.119], [4.569, 7.011, 23.671], [2.816, 7.059, 21.717], [9.828, 7.062, 21.718], [9.819, 3.131, 17.765], [8.066, 5.644, 22.2], [7.632, 8.179, 16.918], [2.814, 4.532, 21.916], [8.067, 0.394, 22.204], [4.57, 9.453, 23.729], [8.066, 9.454, 23.73], [1.07, 9.458, 23.734], [4.439, 4.678, 17.987], [4.827, 8.333, 19.202], [7.915, 8.284, 19.566], [9.783, 8.183, 13.324], [9.73, 5.609, 18.305], [3.516, 8.745, 16.493], [8.213, 2.695, 12.307], [8.974, 5.249, 12.095], [0.692, 4.375, 18.133], [2.731, 3.12, 15.961], [1.043, 10.067, 18.641], [9.116, 6.478, 13.441], [6.228, 5.614, 18.04], [4.155, 5.793, 14.434], [8.029, 4.349, 18.12], [0.838, 9.335, 16.306], [0.254, 3.137, 12.494], [4.381, 9.117, 14.577], [10.275, 9.638, 11.203], [1.65, 1.684, 12.545], [4.391, 4.053, 16.083]]}, "structure_after_r2SCAN": {"cell_angstrom": [10.5, 10.5, 29.0], "elements": "Si Si Si O O Si O Si O O O O O Si O Si O Si O O O Si O O Si O O O O O Si Si Si O Si Si O Si O O O O Si O Si O O O O O Si Si O O O Si Si O O O Si O O Si O O O O O O O O O O Hf O Hf Hf Hf O O Hf O O O O O O Hf Hf O Hf Hf O O Hf Hf O O Hf Hf Hf O O O Hf O Hf O Hf Hf O O O O O Hf O O Hf O O O O O O O O O O Hf O O O O O Hf O O Hf O O O Hf O O O O O O O Ga Ga Ga Ga O Yb Yb O O Yb O Yb O", "tags": "01111111100001010101110111110010001100111110011111000000000100001001011121112222112112211221212212122121211122121112112211112121121122212122222111111111111111111111", "positions_angstrom": [[6.223, 4.49, 6.634], [5.555, 4.622, 9.443], [9.42, 3.616, 11.744], [0.33, -0.03, 13.638], [8.457, -0.022, 12.852], [2.584, 4.965, 9.99], [3.978, 5.052, 9.104], [9.782, 9.532, 12.724], [2.28, 4.129, 14.385], [4.187, 0.811, 5.984], [7.568, 8.087, 6.085], [6.368, 3.982, 8.162], [7.666, 4.291, 5.886], [1.2, 5.244, 14.872], [9.73, 7.758, 7.566], [4.664, 0.807, 12.164], [4.166, 2.169, 8.178], [7.658, 1.142, 12.066], [9.373, 4.705, 7.821], [5.444, 3.418, 10.546], [1.653, 0.667, 10.788], [3.273, 7.534, 11.466], [4.89, 8.663, 6.439], [1.238, 5.284, 16.516], [6.926, 7.547, 15.328], [6.243, 5.956, 10.137], [5.411, 6.947, 15.329], [6.661, 8.928, 10.63], [3.679, 10.112, 8.277], [10.27, 10.38, 7.294], [7.195, 10.115, 9.544], [9.988, 9.17, 8.308], [6.169, 7.696, 6.894], [6.127, 0.39, 8.459], [5.946, 7.569, 10.005], [4.295, 3.58, 11.688], [9.416, 6.224, 5.537], [9.2, 7.764, 6.032], [9.609, 3.392, 10.123], [2.828, 3.667, 10.965], [3.943, 7.424, 12.946], [1.177, 4.873, 9.235], [1.216, 9.656, 10.48], [8.571, 9.499, 8.985], [10.389, 3.931, 8.833], [4.402, 7.793, 10.343], [7.576, 0.864, 10.502], [3.941, 2.233, 12.57], [2.512, 6.171, 11.059], [6.171, 0.978, 12.777], [9.216, 4.729, 6.19], [3.746, 9.859, 6.657], [6.428, 7.874, 8.518], [5.076, 3.48, 6.029], [2.205, 9.547, 6.117], [0.645, 10.102, 5.961], [0.906, 2.618, 6.291], [0.977, 9.071, 8.928], [0.717, 1.18, 5.489], [4.777, 4.72, 12.647], [3.995, 2.358, 6.558], [5.842, 6.102, 6.596], [2.51, 2.918, 6.166], [4.596, 0.791, 8.94], [4.584, 0.717, 10.556], [0.59, 2.769, 7.911], [10.373, 3.712, 5.615], [2.183, 8.689, 11.337], [10.183, 8.895, 5.266], [6.576, 9.116, 14.827], [3.785, 10.302, 13.004], [10.227, 5.283, 14.386], [9.987, 4.074, 21.565], [2.494, 8.366, 18.531], [6.718, 0.477, 15.868], [1.142, 2.812, 19.508], [1.238, -0.062, 21.858], [6.487, 7.847, 22.955], [2.983, 2.6, 22.957], [6.487, 9.321, 21.566], [4.804, 2.664, 18.956], [9.963, 1.598, 19.246], [6.486, 1.348, 21.372], [1.213, 0.234, 19.828], [1.701, 1.568, 15.171], [4.735, 1.304, 23.33], [1.237, 1.309, 23.33], [4.706, 0.21, 19.625], [6.53, 1.328, 19.111], [9.986, 2.602, 22.958], [2.988, 9.324, 21.572], [9.843, 6.552, 19.318], [6.484, 2.599, 22.957], [10.406, 8.104, 18.185], [1.237, 6.557, 23.331], [9.99, 7.851, 22.959], [1.929, 7.378, 16.574], [2.987, 1.351, 21.372], [4.758, 5.393, 19.75], [4.736, -0.063, 21.857], [4.734, 5.185, 21.851], [8.547, 9.229, 17.916], [6.49, 6.597, 21.368], [6.548, 10.127, 17.749], [8.232, 1.304, 23.329], [4.359, 9.578, 17.76], [8.149, 2.587, 19.416], [2.922, 1.735, 19.252], [8.238, 6.554, 23.324], [1.236, 5.19, 21.855], [6.547, 6.596, 19.203], [1.233, 3.751, 23.384], [6.878, 2.099, 17.142], [2.648, 3.184, 17.582], [4.776, 0.155, 16.01], [4.735, 3.745, 23.378], [0.194, 0.319, 15.617], [1.336, 5.802, 19.637], [9.993, 1.353, 21.374], [2.987, 7.849, 22.957], [3.386, 5.935, 17.561], [8.662, -0.072, 15.945], [10.192, 0.149, 17.795], [8.29, 0.087, 19.603], [8.235, 3.746, 23.38], [8.136, 5.362, 19.784], [9.989, 9.323, 21.571], [2.101, 6.648, 14.719], [7.706, 6.555, 14.379], [6.486, 4.071, 21.565], [3.244, 6.734, 19.365], [2.75, 0.362, 17.824], [4.738, 6.552, 23.324], [2.985, 6.6, 21.37], [9.997, 6.603, 21.371], [10.052, 2.676, 17.44], [8.235, 5.186, 21.853], [7.608, 7.771, 16.816], [2.983, 4.073, 21.569], [8.236, -0.065, 21.858], [4.739, 8.994, 23.382], [8.235, 8.995, 23.383], [1.239, 8.999, 23.387], [4.603, 4.292, 17.698], [5.006, 7.898, 18.899], [8.133, 7.857, 19.346], [9.712, 8.073, 13.331], [9.824, 5.168, 17.988], [3.558, 8.412, 16.294], [8.185, 2.639, 12.292], [9.03, 5.167, 11.937], [0.864, 4.014, 17.924], [2.854, 2.866, 15.683], [1.192, 9.651, 18.292], [9.152, 6.327, 13.316], [6.404, 5.168, 17.729], [4.152, 5.623, 14.294], [8.18, 3.876, 17.771], [1.042, 9.16, 16.16], [0.218, 3.024, 12.486], [4.448, 8.92, 14.43], [10.234, 9.503, 11.183], [1.658, 1.632, 12.621], [4.504, 3.77, 15.78]]}, "run_times": ["melt and quench of 2 cells with the learned potential PET-MAD, 64 runs (164 atoms): 2,583 to 5,877 s each on 4 vCPUs (AMD EPYC, Intel Xeon).", "r²SCAN relaxation in VASP, 128 runs (164 atoms): 961 to 6,635 s each on 16 vCPUs (AMD EPYC, Intel Xeon).", "HSE06 single point in VASP, 4 runs (164 atoms): 1,147 to 1,885 s each on 16 vCPUs (AMD EPYC, Intel Xeon)."]}